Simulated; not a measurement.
{"formula": "MgNiCoF6", "space_group": "P-31c", "property": "Bader charges", "method": {"name": "r²SCAN+U (U = 2.4 eV on Ni and 2.3 eV on Co), with Bader's analysis of the density", "program": "our DFT code", "known_error": "In our tests on over 100 crystals, our DFT code's and VASP's mean charges of an element differed by 0.01 e in the median, and by about 0.3 e at most, in perchlorates, where our DFT code's match a calculation with all the electrons."}, "notes": ["A Bader charge is not an oxidation state: in a salt it's usually smaller, and in an alloy it also counts how the atoms share the space.", "Our own script averages the atoms' charges, and gives any maximum of the density on a bond between two like atoms of a non-metal or metalloid to those atoms.", "The remaining notes are on the crystal's structure and ground state.", "In our tests on five chlorides and bromides, the gap in r²SCAN with a U was up to 1.5 eV too narrow. We have tested no fluoride, whose gap may be several eV too narrow.", "r²SCAN+U can choose the wrong magnetic order, or give one to a crystal that really has none."], "structure": {"cell": {"a": 5.116, "c": 8.71}, "sites": [["Mg", "2c", "1/3", "2/3", 0.25], ["Ni", "2b", 0, 0, 0], ["Co", "2d", "2/3", "1/3", 0.25], ["F", "12i", 0.0091, 0.3363, 0.1285]], "relaxed_in": "r²SCAN+U (U = 2.4 eV on Ni and 2.3 eV on Co)", "starting_structure": "a calculated one from the Alexandria database"}, "values": {"mean_charges_e": {"Mg": 1.79, "Ni": 1.53, "Co": 1.54, "F": -0.81}, "mean_basin_volumes_Å3": {"Mg": 4.4, "Ni": 9.0, "Co": 9.1, "F": 12.7}}, "ground_state": {"method": "r²SCAN+U", "program": "our DFT code", "energy_above_hull_meV_per_atom": 40, "magnetic_order": "ferrimagnetic"}, "run_times": {"this_property": ["Our DFT code, r²SCAN+U single point with Bader charges (18 atoms, 320 k-points, spin-polarised): 33 s on 16 vCPUs (AMD EPYC)."]}}